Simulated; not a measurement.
{"formula": "YOsGeSi", "space_group": "P2_1/m", "property": "relaxed structure and formation energy", "method": {"name": "r²SCAN", "program": "our DFT code", "known_error": "On alloys and other crystals with few anions or none in our tests, it missed measured formation enthalpies by 0.05 eV per atom and volumes by 1.5% on average. Its competing phases and elements may have used any of our builds. Put on one zero, their energies agreed within 0.13 meV per atom in nine of ten, but about one magnetic run in fifty ended in another state."}, "notes": ["A learned potential took the relaxation's first steps, and DFT finished it. No distortion of lower symmetry was looked for, except any that an order of spins or orbitals brings, so the crystal may be unstable against one.", "The values with spin–orbit coupling rest on a further run, with no atom moved. All the others leave it out. In our tests on six compounds, our DFT code and VASP differed by 0.01 eV per atom on average in the coupling's effect on the formation energy.", "The hull is built from a list of measured and predicted phases of these elements, in the same method. Most of those were relaxed by a learned potential and then loosely by DFT, which in a few left the potential's cell as it was.", "In our tests the cohesive energies of 22 transition metals missed by 0.4 eV per atom on average, and a compound carries its elements' errors in proportion.", "The states at the Fermi level are averaged over about 0.1 eV.", "Our list of phases has no other structure of this formula, so none was compared."], "structure": {"cell": {"a": 4.417, "b": 4.139, "c": 8.243, "beta": 100.5}, "sites": [["Y", "2e", 0.1157, 0.25, 0.2109], ["Os", "2e", 0.3793, 0.25, 0.6099], ["Ge", "2e", 0.4193, 0.25, 0.9046], ["Si", "2e", 0.8359, 0.25, 0.5027]], "relaxed_in": "r²SCAN", "before_relaxation": {"source": "a guess, made by putting other elements into another crystal's structure, and relaxing or resizing it with learned potentials", "space_group": "P2_1/m", "cell": {"a": 4.433, "b": 4.126, "c": 8.204, "beta": 100.86}, "sites": [["Y", "2e", 0.1121, 0.25, 0.2082], ["Os", "2e", 0.3799, 0.25, 0.6064], ["Ge", "2e", 0.4107, 0.25, 0.9035], ["Si", "2e", 0.8366, 0.25, 0.5017]]}}, "values": {"formation_energy_eV_per_atom": -0.771, "energy_above_hull_meV_per_atom": 0, "cohesive_energy_eV_per_atom": 5.97, "band_gap_eV": 0.0, "states_at_fermi_level_per_eV_per_atom": 0.31, "unenhanced_sommerfeld_coefficient_mJ_per_K2_per_mol_of_atoms": 0.73, "density_g_per_cm3": 8.51, "volume_Å3_per_atom": 18.52, "magnetic_order": "none", "formation_energy_with_spin_orbit_eV_per_atom": -0.76, "band_gap_with_spin_orbit_eV": 0.0, "states_at_fermi_level_with_spin_orbit_per_eV_per_atom": 0.32, "dimensions_of_bonding": 3, "is_polar": false, "nearest_neighbours_Å": {"Os–Si": 2.34, "Os–Ge": 2.4, "Y–Si": 2.9}, "neighbours": {"Y": "3 Si (1 at 2.90 and 2 at 3.12 Å), 6 Ge (5 at 3.07 to 3.18 and 1 at 3.61 Å) and 5 Os (2 at 3.20, 1 at 3.28 and 2 at 3.52 Å) [1 more Si at 3.62 Å]", "Os": "4 Si (1 at 2.34, 2 at 2.39 and 1 at 2.40 Å), 1 Ge at 2.40 Å, 2 Os at 3.07 Å and 3 Y (2 at 3.20 and 1 at 3.28 Å)", "Ge": "1 Os at 2.40 Å, 2 Ge at 2.62 Å and 6 Y (5 at 3.07 to 3.18 and 1 at 3.61 Å)", "Si": "4 Os (1 at 2.34, 2 at 2.39 and 1 at 2.40 Å), 2 Si at 2.53 Å and 3 Y (1 at 2.90 and 2 at 3.12 Å) [1 more Y at 3.62 Å]"}, "shortest_distances_of_other_pairs_Å": {"Ge–Si": 3.81}, "lowest_mixture_of_other_formulas": [{"formula": "YOs2Si2", "space_group": "I4/mmm", "share_of_atoms": 0.625, "formation_energy_eV_per_atom": -0.784, "structure_is_from": "the Materials Project"}, {"formula": "Y3Ge5", "space_group": "Fdd2", "share_of_atoms": 0.333, "formation_energy_eV_per_atom": -0.774, "structure_is_from": "the Materials Project"}, {"formula": "Ge", "share_of_atoms": 0.042}], "energy_above_that_mixture_meV_per_atom": -23}, "notes_on_the_results": {"notes": ["The formation energy is relative to hcp Y (ferromagnetic in r²SCAN, unlike the real metal; the moments lower that metal by about 40 meV per Y atom), hcp Os, diamond Ge and diamond Si.", "The relaxed crystal is itself among the listed phases, one built by analogy with a form of LaOsGeSi.", "No lower state came from starting with parallel spins."]}, "run_times": {"relaxation_and_ground_state": ["The learned potential PET-MAD, first guess at the structure, which DFT may not use (8 atoms): 32 s on 4 vCPUs (AMD EPYC).", "Our DFT code, r²SCAN single point, 4 runs (8 atoms): from 9 s (224 k-points, light settings) to 25 s (224 k-points, spin-polarised, light settings) on 4 vCPUs (Intel Xeon), summing to 66 s.", "Our DFT code, r²SCAN single point (8 atoms, 600 k-points): 14 s on 16 vCPUs (Intel Xeon).", "Our DFT code, r²SCAN relaxation (8 atoms, 280 k-points, 8 steps): 17 s on 16 vCPUs (Intel Xeon).", "Our DFT code, r²SCAN single point with band energies (8 atoms, 320 k-points, bands at 408 k-points): 16 s on 16 vCPUs (Intel Xeon).", "Our DFT code, r²SCAN single point with density of states (8 atoms, 150 k-points, 1,200-point k-mesh for the density of states): 15 s on 16 vCPUs (Intel Xeon).", "Our DFT code, r²SCAN+SOC single point with density of states (8 atoms, 150 k-points, 1,200-point k-mesh for the density of states): 41 s on 16 vCPUs (Intel Xeon).", "Together these used 34 vCPU-minutes."]}}